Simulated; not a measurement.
{"formula": "SrS", "space_group": "Fm-3m", "property": "the optical frequencies, with the atoms that move in each", "method": {"name": "lattice dynamics at Γ, starting from the crystal as relaxed in vdW-DF-cx", "program": "VASP 6.6.1", "run_in": "vdW-DF-cx", "as_run": ["VASP calculated the vibrations at Γ from displacements in vdW-DF-cx, for the relaxed crystal."], "in_general": "The harmonic frequencies at the zone centre of the primitive cell are calculated in the ground state's own method and magnetic order, for a metal or an insulator. They leave out the longitudinal shift, anharmonicity and the rest of the zone, so they can't show that a crystal is stable. Against 15 or more crystals' measurements, r²SCAN's and HSE06's highest frequency was typically 2 or 3% off, more if soft. Our DFT code gives the force constants, or VASP the forces on displaced atoms, from which our own scripts take them. The scripts impose the crystal's symmetry and the acoustic sum rule, and find the modes."}, "notes": ["VASP calculated the vibrations at Γ from displacements in vdW-DF-cx, for the relaxed crystal."], "structure": {"cell": {"a": 5.985}, "sites": [["Sr", "4a", 0, 0, 0], ["S", "4b", 0.5, 0.5, 0.5]], "relaxed_in": "vdW-DF-cx", "starting_structure": "a measured one from the Crystallography Open Database"}, "values": {"lowest_optical_vibration_at_Γ_in_cm⁻¹": 189, "highest_vibration_at_Γ_without_the_longitudinal_shift_in_cm⁻¹": 189}, "notes_on_the_results": {"notes": ["Optical vibrations at Γ in cm⁻¹: 189 (×3). Its kinetic energy is 73% S and 27% Sr. In a polar crystal these are the transverse frequencies.", "Each element's frequency in cm⁻¹, if one of its atoms moved in every primitive cell, all in step, with the other atoms held, as a root mean square over sites and directions: Sr 98 and S 162. The root mean square of all the frequencies at Γ, with the three acoustic ones as zero, is 134 cm⁻¹."]}, "run_times": {"this_calculation": ["VASP, vdW-DF-cx forces in one displaced cell for Γ phonons, 2 runs (2 atoms, 7×7×7 k-mesh): 21 to 22 s each on 16 vCPUs (AMD EPYC)."]}}